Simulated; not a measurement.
{"formula": "Sr5YTe6", "space_group": "C2/m", "property": "Bader charges", "method": {"name": "r²SCAN+rVV10, with Bader's analysis of the density", "program": "our DFT code", "known_error": "In our tests on over 100 crystals, our DFT code's and VASP's mean charges of an element differed by 0.01 e in the median, and by about 0.3 e at most, in perchlorates, where our DFT code's match a calculation with all the electrons."}, "notes": ["A Bader charge is not an oxidation state: in a salt it's usually smaller, and in an alloy it also counts how the atoms share the space.", "Our own script averages the atoms' charges, and gives any maximum of the density on a bond between two like atoms of a non-metal or metalloid to those atoms.", "Electrons between the atoms, as in an electride, count as an atom's unless the density has a maximum there.", "The values leave out spin–orbit coupling."], "values": {"mean_charges_e": {"Sr": 1.45, "Y": 1.81, "Te": -1.51}, "mean_basin_volumes_Å3": {"Sr": 20.4, "Y": 17.8, "Te": 50.4}}, "structure": {"cell": {"a": 8.03, "b": 13.891, "c": 8.027, "beta": 109.47}, "sites": [["Sr", "2a", 0, 0, 0], ["Sr", "4g", 0, 0.3293, 0], ["Sr", "4h", 0, 0.1656, 0.5], ["Y", "2d", 0, 0.5, 0.5], ["Te", "4i", 0.2621, 0, 0.7438], ["Te", "8j", 0.2404, 0.3399, 0.7411]], "relaxed_in": "r²SCAN+rVV10", "starting_structure": "a calculated one from the Alexandria database"}, "ground_state": {"method": "r²SCAN+rVV10", "program": "our DFT code", "energy_above_hull_meV_per_atom": 29, "magnetic_order": "none"}, "notes_on_the_results": {"notes": ["The remaining notes are on the crystal's structure and ground state.", "The ground state's Fermi level lies about 0.6 eV above a gap of about 1.8 eV, with 1 electron between them for every 12 atoms."]}, "run_times": {"this_property": ["Our DFT code, r²SCAN+rVV10 single point with Bader charges (12 atoms, 6×6×6 k-mesh): 17 s on 16 vCPUs (AMD EPYC)."]}}